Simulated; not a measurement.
{"material": "amorphous SiO₂/largely crystalline HfO₂ with an oxide layer of 75% Dy and 25% Y", "family": "dipole layers between amorphous silica and largely crystalline hafnia", "design": {"dopant": "Y", "codopant": "Dy", "share": 75}, "added_cations_1e14_per_cm2": {"Dy": 5.44, "Y": 1.81}, "method": "Learned potentials made this structure. NEP89 quenched the two films, and PET-MAD relaxed them, and then, with every mass set to 25 u, melted the middle of the stack at 5000 K, held it at 3200 K for 4.5 ps, cooled it to 1400 K in 9 ps and then to 100 K, and relaxed it. r²SCAN in our DFT code at 500 eV (PAW, Γ point, dipole correction) then relaxed it for up to 12 steps, towards 0.12 eV/Å. Atoms tagged 0 stayed where the potentials put them, and those tagged 2 moved as one body. The undoped stacks' and crystalline oxides' values were calculated beforehand in our DFT code, with the same PAW files. A threshold shift is the vacuum step of a blank, which is the same stack with a layer of HfO₂, less this stack's. The learned potential is poor for open 4f shells, so it melted Y in place of Dy, and only the DFT relaxation tells the two apart. There Dy is trivalent, with its 4f electrons held in the core, so their levels are left out of the gap.", "check_against_measurements": "This method missed its check: for six elements, differences between mean shifts were 0.32 V off, where 0.25 was allowed and predicting no change gives 0.44. That supports a large change's direction, and not its size. The other quantities are unchecked. Measured with Dy alone, in other stacks: about −0.25 V from a 1 nm cap, of which an unknown share reached the interface (Van Elshocht et al., Journal of Vacuum Science and Technology B 27, 209, 2009). Measured with Y alone, in other stacks: −0.14 V for 0.1 nm of its oxide, and −0.22 V for 0.7 nm (Zheng et al., IEEE Transactions on Electron Devices, 2022).", "limits": "There is no silicon channel, gate metal or fixed charge, and the layer was put at the interface by hand. The potentials have no explicit long-range electrostatics. PET-MAD's energies favour large dipoles more than r²SCAN's do, so it probably exaggerates differences between layers. The slab's free faces can set its gap. The melt's height is fixed by an assumed volume for each oxide, which the added thickness mostly repeats.", "note": "This is one small glass. Its step scatters from glass to glass by 0.6 to 1.2 V, depending on the layer, so only the mean of many is a prediction. A state's shares are as our DFT code divides it among the atoms, and another division would give other shares.", "caution": "Some of these results are doubtful; see the notes after them.", "zero_of_the_shifts": "The blank only adds HfO₂ to HfO₂, which should shift nothing, yet its vacuum step lies 0.26 ± 0.05 V from that of the stack with no layer, for an unknown cause. So the zero of these shifts is unsure by about that much, and those from the blank were mostly more negative than the measured ones.", "threshold_shift_of_all_cells_V": {"mean": -0.321, "standard_error": 0.068, "cells": 128, "mean_from_the_stack_with_no_layer": -0.056}, "r2SCAN": {"vacuum_step_hafnia_less_silica_eV": -0.822, "slab_gap_eV": 4.187, "highest_filled_state_shares": {"O": 0.96, "Si": 0.0, "Hf": 0.04, "Dy": 0.0, "Y": 0.01}, "lowest_empty_state_shares": {"O": 0.45, "Si": 0.01, "Hf": 0.48, "Dy": 0.03, "Y": 0.04}, "threshold_shift_V": -0.737, "largest_force_left_eV_per_angstrom": 0.11, "dopants": {"Dy": {"effective_coordination_number": 4.97, "oxygen_bond_angstrom": 2.246, "share_of_its_oxygens_on_Si": 0.61, "share_of_its_oxygens_on_Hf": 0.48}, "Y": {"effective_coordination_number": 5.92, "oxygen_bond_angstrom": 2.288, "share_of_its_oxygens_on_Si": 0.0, "share_of_its_oxygens_on_Hf": 1.0}}, "Si_O_Si_bridges": 42, "oxygens_on_one_Si": 12, "O_O_bonds": 0}, "structure_from_the_learned_potentials": {"cell_angstrom": [10.5, 10.5, 29.0], "elements": "O O Si O O O O Si Si O O Si O O O Si O O Si Si Si O O Si O O O Si O O Si Si O O O O O Si Si O O O Si Si O O Si O O Si O O O O O O O O O Si O Si Si O O O O Si Si O O Si O Hf O Hf O Hf Hf O O Hf Hf O O O O Hf O O O O O O O Hf O Hf O Hf O Hf O O Hf O O Hf O O O Hf O Hf O O O O O Hf O O O Hf O O O O Hf Hf O Hf Hf Hf O O O Hf O O O O O Hf Dy Dy O O O Dy Dy O O O Y Y O O O O Dy Dy O O", "tags": "01110100010100111001001000001100110001001010111011101010000110101111011111221112112122221122211211111212211122222222111112111212122112122221122211111111111111111111", "positions_angstrom": [[2.293, 9.936, 7.053], [7.943, 0.516, 9.634], [4.016, 5.925, 11.546], [2.752, 5.433, 10.643], [10.026, 10.475, 7.258], [0.559, 5.814, 12.239], [7.614, 9.796, 5.949], [3.198, 8.731, 6.459], [0.568, 2.601, 8.526], [2.014, 0.52, 11.279], [9.346, 1.275, 5.161], [3.382, 7.819, 14.029], [1.461, 1.271, 8.534], [9.196, 4.045, 5.293], [7.063, 4.656, 10.126], [6.482, 6.068, 9.65], [6.836, 8.656, 12.578], [6.15, 9.936, 8.105], [1.002, 10.329, 7.953], [4.471, 3.027, 11.905], [3.392, 6.002, 7.335], [3.493, 7.612, 7.612], [5.912, 2.449, 12.288], [0.441, 7.893, 5.658], [5.853, 1.203, 6.143], [0.282, 7.858, 7.3], [1.754, 5.787, 7.401], [6.083, 5.442, 6.6], [7.438, 7.256, 10.267], [5.553, 0.22, 10.663], [0.398, 6.431, 8.11], [9.341, 2.633, 6.082], [8.51, 1.96, 11.836], [3.828, 3.067, 10.398], [2.081, 8.043, 5.386], [0.166, 2.857, 6.984], [4.703, 9.292, 5.977], [2.988, 4.207, 9.582], [6.062, 10.117, 6.488], [10.09, 9.16, 5.077], [1.245, 0.965, 13.689], [6.029, 2.026, 8.604], [0.457, 4.343, 13.035], [9.2, 10.286, 5.853], [0.979, 9.434, 9.303], [1.504, 3.758, 9.149], [0.937, 9.877, 10.843], [9.614, 5.577, 7.515], [10.01, 0.069, 11.183], [1.984, 1.654, 12.457], [9.852, 2.332, 9.58], [6.267, 6.156, 8.043], [4.548, 4.602, 12.371], [4.55, 5.86, 6.134], [3.597, 7.039, 12.612], [10.116, 6.56, 5.147], [7.469, 5.895, 5.827], [5.995, 3.833, 6.604], [8.076, 2.392, 7.062], [6.336, 0.542, 9.307], [7.237, 6.136, 12.809], [9.087, 5.544, 5.938], [9.056, 1.246, 10.509], [3.85, 4.76, 8.305], [3.966, 9.35, 13.888], [1.09, 8.398, 11.564], [5.092, 6.412, 10.468], [0.188, 7.068, 11.242], [6.465, 2.39, 7.086], [6.945, 6.302, 16.43], [0.237, 6.609, 9.705], [7.618, 7.436, 11.878], [2.534, 6.872, 19.222], [8.432, 0.339, 19.579], [4.62, 0.534, 21.913], [8.112, 1.796, 23.492], [0.994, 3.426, 18.185], [1.236, 5.365, 19.18], [0.179, 4.38, 16.473], [6.358, 2.947, 23.921], [4.423, 5.2, 18.055], [6.016, 9.201, 18.09], [9.858, 4.382, 22.39], [2.768, 9.546, 20.207], [4.619, 5.784, 21.908], [9.865, 0.506, 23.866], [1.108, 0.54, 21.909], [4.614, 7.044, 23.489], [7.696, 0.536, 14.336], [7.248, 5.91, 19.187], [9.868, 8.197, 23.919], [8.115, 8.512, 22.106], [4.617, 8.511, 22.101], [2.128, 1.107, 16.806], [10.13, 2.562, 15.817], [4.613, 1.796, 23.492], [6.104, 4.069, 20.309], [3.417, 6.81, 17.308], [9.775, 6.143, 16.119], [5.256, 5.832, 19.632], [3.193, 8.874, 17.043], [1.11, 1.797, 23.491], [8.566, 8.165, 14.857], [1.109, 3.264, 22.1], [1.111, 7.047, 23.486], [0.958, 4.788, 14.503], [9.413, 3.918, 13.215], [8.433, 6.588, 17.645], [6.368, 0.506, 23.864], [4.612, 3.258, 22.097], [2.861, 5.754, 23.852], [9.865, 9.634, 22.393], [8.108, 5.79, 21.909], [2.86, 4.377, 22.387], [8.109, 3.263, 22.102], [1.103, 5.787, 21.906], [6.257, 9.248, 16.06], [8.948, 4.403, 17.772], [10.225, 6.668, 18.975], [0.106, 1.155, 17.304], [7.996, 8.596, 17.922], [2.862, 8.194, 23.918], [2.971, 1.66, 19.608], [2.906, 10.437, 18.4], [2.53, 4.219, 20.311], [6.363, 5.755, 23.865], [10.064, 4.152, 20.31], [6.362, 8.196, 23.923], [8.229, 9.833, 15.876], [6.368, 9.63, 22.395], [8.12, 0.539, 21.911], [1.274, 2.511, 20.079], [8.162, 4.025, 19.552], [6.361, 4.381, 22.392], [8.586, 0.546, 17.532], [9.86, 2.948, 23.919], [2.862, 0.505, 23.86], [8.114, 7.044, 23.493], [2.861, 2.946, 23.917], [6.567, 10.034, 20.006], [9.689, 9.538, 20.374], [1.114, 8.514, 22.095], [9.858, 5.756, 23.862], [2.865, 9.63, 22.392], [9.56, 1.568, 13.904], [5.852, 0.09, 12.768], [4.907, 0.399, 18.217], [3.531, 2.014, 12.79], [10.194, 1.513, 19.348], [10.327, 7.057, 14.323], [2.091, 10.102, 15.278], [9.29, 7.526, 11.975], [4.137, 6.967, 15.212], [7.452, 2.144, 19.495], [0.889, 8.431, 19.708], [5.25, 1.706, 19.99], [1.749, 5.637, 17.13], [0.883, 9.907, 18.149], [1.801, 7.99, 14.452], [10.271, 10.381, 15.581], [6.421, 7.324, 14.763], [7.486, 3.973, 12.051], [5.032, 7.633, 18.659], [1.227, 3.117, 12.246]]}, "structure_after_r2SCAN": {"cell_angstrom": [10.5, 10.5, 29.0], "elements": "O O Si O O O O Si Si O O Si O O O Si O O Si Si Si O O Si O O O Si O O Si Si O O O O O Si Si O O O Si Si O O Si O O Si O O O O O O O O O Si O Si Si O O O O Si Si O O Si O Hf O Hf O Hf Hf O O Hf Hf O O O O Hf O O O O O O O Hf O Hf O Hf O Hf O O Hf O O Hf O O O Hf O Hf O O O O O Hf O O O Hf O O O O Hf Hf O Hf Hf Hf O O O Hf O O O O O Hf Dy Dy O O O Dy Dy O O O Y Y O O O O Dy Dy O O", "tags": "01110100010100111001001000001100110001001010111011101010000110101111011111221112112122221122211211111212211122222222111112111212122112122221122211111111111111111111", "positions_angstrom": [[2.293, 9.936, 7.053], [7.959, 0.5, 9.606], [4.03, 5.972, 11.501], [2.763, 5.465, 10.613], [10.026, 10.475, 7.258], [0.579, 5.897, 12.173], [7.614, 9.796, 5.949], [3.198, 8.731, 6.459], [0.568, 2.601, 8.526], [2.072, 0.582, 11.193], [9.346, 1.275, 5.161], [3.394, 7.91, 13.928], [1.461, 1.271, 8.534], [9.196, 4.045, 5.293], [7.127, 4.707, 10.124], [6.514, 6.1, 9.639], [6.871, 8.749, 12.487], [6.15, 9.936, 8.105], [1.002, 10.329, 7.953], [4.494, 3.084, 11.905], [3.392, 6.002, 7.335], [3.493, 7.612, 7.612], [5.929, 2.512, 12.295], [0.441, 7.893, 5.658], [5.853, 1.203, 6.143], [0.282, 7.858, 7.3], [1.754, 5.787, 7.401], [6.083, 5.442, 6.6], [7.455, 7.326, 10.188], [5.569, 0.27, 10.664], [0.398, 6.431, 8.11], [9.341, 2.633, 6.082], [8.482, 2.029, 11.762], [3.85, 3.102, 10.399], [2.081, 8.043, 5.386], [0.166, 2.857, 6.984], [4.703, 9.292, 5.977], [2.988, 4.216, 9.581], [6.062, 10.117, 6.488], [10.09, 9.16, 5.077], [1.252, 1.02, 13.572], [6.029, 2.026, 8.604], [0.506, 4.409, 12.931], [9.2, 10.286, 5.853], [0.965, 9.437, 9.295], [1.511, 3.753, 9.146], [0.972, 9.942, 10.818], [9.614, 5.577, 7.515], [10.051, 0.154, 11.168], [2.018, 1.72, 12.37], [9.832, 2.36, 9.54], [6.267, 6.156, 8.043], [4.564, 4.666, 12.353], [4.55, 5.86, 6.134], [3.605, 7.121, 12.519], [10.116, 6.56, 5.147], [7.469, 5.895, 5.827], [5.995, 3.833, 6.604], [8.076, 2.392, 7.062], [6.345, 0.547, 9.306], [7.288, 6.237, 12.729], [9.087, 5.544, 5.938], [9.045, 1.279, 10.474], [3.85, 4.76, 8.305], [3.965, 9.435, 13.776], [1.134, 8.474, 11.556], [5.117, 6.44, 10.431], [0.224, 7.159, 11.197], [6.465, 2.39, 7.086], [6.989, 6.332, 16.233], [0.256, 6.642, 9.686], [7.655, 7.533, 11.792], [2.548, 6.967, 19.048], [8.423, 0.414, 19.381], [4.633, 0.645, 21.7], [8.125, 1.906, 23.279], [0.995, 3.489, 17.994], [1.245, 5.464, 18.993], [0.206, 4.456, 16.308], [6.371, 3.058, 23.708], [4.444, 5.291, 17.867], [5.977, 9.31, 17.883], [9.871, 4.492, 22.177], [2.783, 9.653, 19.998], [4.632, 5.894, 21.694], [9.878, 0.616, 23.653], [1.122, 0.65, 21.696], [4.627, 7.154, 23.276], [7.71, 0.616, 14.2], [7.27, 5.998, 19.0], [9.881, 8.307, 23.706], [8.128, 8.622, 21.893], [4.63, 8.621, 21.888], [2.132, 1.236, 16.642], [10.122, 2.65, 15.648], [4.626, 1.906, 23.279], [6.102, 4.153, 20.096], [3.44, 6.896, 17.145], [9.812, 6.218, 15.962], [5.27, 5.921, 19.445], [3.274, 8.993, 16.897], [1.123, 1.907, 23.278], [8.593, 8.235, 14.739], [1.122, 3.374, 21.886], [1.124, 7.157, 23.273], [1.042, 4.838, 14.382], [9.465, 3.991, 13.109], [8.445, 6.687, 17.469], [6.382, 0.616, 23.651], [4.625, 3.368, 21.884], [2.874, 5.865, 23.638], [9.878, 9.744, 22.18], [8.121, 5.9, 21.696], [2.874, 4.487, 22.174], [8.123, 3.373, 21.888], [1.117, 5.898, 21.693], [6.258, 9.347, 15.856], [8.963, 4.491, 17.595], [10.24, 6.781, 18.765], [0.106, 1.274, 17.141], [7.966, 8.705, 17.731], [2.875, 8.304, 23.704], [2.978, 1.774, 19.436], [2.925, 10.576, 18.22], [2.539, 4.32, 20.104], [6.376, 5.865, 23.652], [10.078, 4.248, 20.104], [6.375, 8.306, 23.71], [8.249, 9.914, 15.726], [6.381, 9.74, 22.182], [8.133, 0.649, 21.697], [1.273, 2.6, 19.904], [8.167, 4.114, 19.361], [6.374, 4.491, 22.178], [8.593, 0.657, 17.346], [9.873, 3.058, 23.706], [2.875, 0.615, 23.646], [8.127, 7.154, 23.28], [2.874, 3.056, 23.704], [6.559, 10.128, 19.802], [9.708, 9.638, 20.161], [1.127, 8.624, 21.882], [9.872, 5.866, 23.648], [2.878, 9.74, 22.179], [9.585, 1.63, 13.767], [5.856, 0.159, 12.783], [4.918, 0.533, 18.022], [3.545, 2.077, 12.779], [10.2, 1.592, 19.173], [10.353, 7.146, 14.193], [2.071, 10.179, 15.166], [9.32, 7.638, 11.883], [4.177, 7.052, 15.084], [7.466, 2.236, 19.288], [0.912, 8.535, 19.502], [5.262, 1.832, 19.794], [1.777, 5.726, 16.963], [0.909, 9.986, 17.906], [1.826, 8.051, 14.391], [10.276, 10.47, 15.412], [6.433, 7.419, 14.618], [7.49, 4.043, 12.063], [5.065, 7.711, 18.47], [1.269, 3.181, 12.133]]}, "notes_on_the_results": {"known_limit": "Where our DFT code holds a lanthanide's 4f shell in the core, it uses pslibrary's PAW files with an added f projector. That projector was set by agreement with VASP, so a repeat in VASP isn't wholly independent. "}, "run_times": ["melt and quench of 2 cells with the learned potential PET-MAD, 64 runs (164 atoms): 2,912 to 4,964 s each on 4 vCPUs (AMD EPYC, Intel Xeon).", "r²SCAN relaxation in our DFT code, 128 runs (164 atoms): 131 to 1,145 s each on 16 vCPUs (AMD EPYC, Intel Xeon).", "HSE06 single point in our DFT code, 4 runs (164 atoms): 548 to 1,209 s each on 16 vCPUs (AMD EPYC, Intel Xeon)."]}